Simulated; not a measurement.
{"formula": "SrP", "space_group": "P-62m", "property": "Seebeck coefficient against doping and temperature", "of": {"carriers": "holes"}, "method": {"name": "Boltzmann equation at a constant relaxation time, on HSE06's bands with spin–orbit coupling, as our own script fitted them to its levels and r²SCAN's", "program": "The DFT code and BoltzTraP2 26.3.1", "known_error": "In our tests on 16 doped crystals with gaps under 1 eV in r²SCAN, it missed 66 measured coefficients by 20 μV/K in the median, and nine in ten by under 70."}, "notes": ["BoltzTraP2 interpolated the bands from 132 k-points that symmetry leaves distinct, and misses further points near the edges by about 1 meV.", "Each mass is that of one parabolic band with as many holes and the same conductivity or Seebeck coefficient.", "The values without an axis are for grains of all orientations side by side.", "While one sign of carrier conducts, the coefficient depends on how the relaxation time changes with energy, and not on its length. The second set of values has scattering in proportion to the density of states, which in doped crystals missed measurements by more, nearly always falling short, and sometimes had the wrong sign.", "The highest power factor is sought among the dopings of 10¹⁷ to 10²¹ per cm³ that give the coefficient the carriers' own sign, and leave the Fermi level within 0.5 eV of the gap.", "Doping only moves the Fermi level in the static crystal's bands, which is crude at 10²¹ per cm³. Phonon drag and polarons are left out, and whether the crystal can be so doped or so heated isn't calculated."], "caution": "Some of these results are doubtful; see the notes after them.", "values": {"net_doping_per_cm3": [1e+18, 1e+19, 1e+20, 1e+21], "seebeck_coefficient_microvolt_per_K": {"300 K": [472, 281, 122, 33], "600 K": [580, 384, 199, 63], "900 K": [625, 441, 249, 88]}, "seebeck_coefficient_with_scattering_by_density_of_states_microvolt_per_K": {"300 K": [385, 198, 71, 5], "600 K": [500, 305, 132, 13], "900 K": [534, 365, 179, 27]}, "seebeck_coefficient_by_axis_microvolt_per_K": {"a": {"300 K": [472, 281, 122, 34], "600 K": [580, 384, 199, 62], "900 K": [633, 440, 248, 83]}, "c": {"300 K": [472, 281, 122, 33], "600 K": [580, 384, 199, 65], "900 K": [616, 442, 251, 93]}}, "conductivity_over_relaxation_time_1e18_per_ohm_m_s": {"300 K": [0.045, 0.44, 4.1, 30], "600 K": [0.04, 0.4, 3.8, 28], "900 K": [0.035, 0.35, 3.4, 25]}, "conductivity_over_relaxation_time_by_axis_1e18_per_ohm_m_s": {"a": {"300 K": [0.034, 0.34, 3.2, 23], "600 K": [0.03, 0.3, 2.9, 21], "900 K": [0.027, 0.27, 2.6, 19]}, "c": {"300 K": [0.065, 0.65, 6.1, 43], "600 K": [0.059, 0.58, 5.6, 41], "900 K": [0.052, 0.51, 4.9, 37]}}, "undoped_seebeck_coefficient_microvolt_per_K": {"600 K": -357, "900 K": -245}, "undoped_seebeck_coefficient_with_scattering_by_density_of_states_microvolt_per_K": {"600 K": -675, "900 K": -443}, "undoped_seebeck_coefficient_by_axis_microvolt_per_K": {"a": {"600 K": 187, "900 K": 200}, "c": {"600 K": -589, "900 K": -428}}, "undoped_conductivity_over_relaxation_time_1e18_per_ohm_m_s": {"600 K": 9.3e-05, "900 K": 0.0067}, "undoped_conductivity_over_relaxation_time_by_axis_1e18_per_ohm_m_s": {"a": {"600 K": 4.2e-05, "900 K": 0.0029}, "c": {"600 K": 0.0002, "900 K": 0.014}}, "undoped_carriers_of_each_sign_per_cm3": {"600 K": 770000000000000.0, "900 K": 6.6e+16}, "fermi_level_below_the_valence_band_top_eV": {"300 K": [-0.07, -0.01, 0.09, 0.31], "600 K": [-0.21, -0.09, 0.05, 0.3], "900 K": [-0.37, -0.2, 0.0, 0.27]}, "conductivity_mass_in_electron_masses": {"300 K": [0.63, 0.64, 0.68, 0.95], "600 K": [0.71, 0.71, 0.74, 1.0], "900 K": [0.81, 0.81, 0.84, 1.1]}, "seebeck_mass_in_electron_masses": {"300 K": [0.85, 0.88, 0.99, 1.1], "600 K": [0.98, 0.99, 1.0, 1.1], "900 K": [1.0, 1.0, 1.0, 1.0]}, "highest_power_factor_over_relaxation_time_1e10_W_per_m_K2_s": {"300 K": 6.2, "600 K": 16, "900 K": 26}, "doping_at_that_power_factor_per_cm3": {"300 K": 1e+20, "600 K": 2e+20, "900 K": 3e+20}, "seebeck_coefficient_at_that_power_factor_microvolt_per_K": {"300 K": 122, "600 K": 143, "900 K": 157}, "gap_of_these_bands_eV": 1.12}, "structure": {"cell": {"a": 8.045, "c": 6.025}, "sites": [["Sr", "3f", 0.3049, 0, 0], ["Sr", "3g", 0.6399, 0, 0.5], ["P", "2e", 0, 0, 0.3133], ["P", "4h", "1/3", "2/3", 0.1919]], "relaxed_in": "r²SCAN+rVV10", "starting_structure": "a measured one from the Crystallography Open Database"}, "ground_state": {"method": "r²SCAN+rVV10", "program": "dft", "energy_above_hull_meV_per_atom": 0, "magnetic_order": "none"}, "notes_on_the_results": {"notes": ["The bands are r²SCAN's, corrected by a fit to HSE06's own levels at 46 k-points. Near the edges the fit misses a point that is left out of it by about 2 meV, on average.", "The bands have a gap of 1.12 eV, against a gap of 0.74 eV in r²SCAN with spin–orbit coupling.", "Within 0.3 eV of their top, the valence bands have maxima at Γ (one valley) and at Γ (one valley, 0.04 eV lower).", "The undoped crystal's own electrons and holes change the coefficient by 10 μV/K or more up to 10¹⁸ per cm³ at 900 K, and the second set's often at heavier doping and lower temperature too. Those values hang on the gap, and on giving electrons and holes the same relaxation time.", "The undoped values hang on the gap, and the coefficient above all on the assumption that electrons and holes have the same relaxation time. At 600 and 900 K they hold only for a perfect crystal, since a real one's defects can outnumber so few carriers. At 600 K the coefficient can be tens of μV/K off, since the sums count no state over 18 kT from the Fermi level. At 300 K the gap is too wide for the sums to give them.", "The remaining notes are on the crystal's structure and ground state.", "At its size, the gap in r²SCAN+rVV10 is typically 20 to 40% too narrow, by our tests, and can be under half the real one."]}, "run_times": {"this_property": ["r²SCAN single point, 2 runs (12 atoms): 9 s (36 k-points) and 14 s (150 k-points) on 4 vCPUs (AMD EPYC).", "r²SCAN single point with band energies (12 atoms, 80 k-points, bands at 64 k-points): 10 s on 16 vCPUs (AMD EPYC).", "r²SCAN single point with band energies, 2 runs (12 atoms, 80 k-points): 14 s (bands at 11 k-points) and 16 s (bands at 23 k-points) on 4 vCPUs (AMD EPYC).", "r²SCAN+SOC single point with band energies, 7 runs (12 atoms, 80 k-points): from 12 s (bands at 4 k-points) to 47 s (bands at 73 k-points) on 16 vCPUs (AMD EPYC), summing to 2.8 min.", "Gaussian-process model of a hybrid's correction to the bands, 3 runs: 1 to 3 s each on 4 vCPUs (AMD EPYC), summing to 6 s.", "HSE06+SOC single point with band energies, 2 runs (12 atoms, 12 k-points, light settings): 8.6 min (bands at 19 k-points) and 11 min (bands at 23 k-points) on 16 vCPUs (AMD EPYC).", "BoltzTraP2, band interpolation and Boltzmann transport (12 atoms, 18 bands, 132 irreducible k-points): 12 s on 4 vCPUs (AMD EPYC).", "BoltzTraP2, band interpolation and search for valleys (12 atoms, 18 bands, 132 irreducible k-points): 7 s on 4 vCPUs (AMD EPYC).", "Together these used 6.0 vCPU-hours."]}}